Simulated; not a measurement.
{"formula": "Y3ScCu2", "space_group": "Pmc2_1", "property": "electric field gradients and quadrupole couplings", "method": {"name": "r²SCAN", "program": "dft", "known_error": "In our tests on 74 crystals, none a known magnet or with a U, 83 quadrupole couplings lay typically 10% from the measured ones, but small ones can be far off, and in four salts with nearly degenerate d orbitals Fe's Mössbauer splittings were mostly 1.6 to 3 times too large."}, "notes": ["The gradients are for atoms at rest. Vzz is the tensor's principal value of largest size. A coupling is the size of eQVzz/h, for the isotope's tabulated quadrupole moment Q (Stone, IAEA, INDC(NDS)-0833, 2021). A site's number counts its element's sites in the structure's order.", "The gradients are those of the magnetic state, whose order, uneven filling of the orbitals or slight distortion can give a site a gradient or an asymmetry that the structure's symmetry forbids. Where it makes a site's atoms differ, the largest is given. An NQR line leaves out the hyperfine field of that order, which would split it.", "The remaining notes are on the crystal's structure and ground state.", "r²SCAN can give a metal moments that are too large, or that the real one lacks, and can choose the wrong order."], "caution": "Some of these results are doubtful; see the notes after them.", "values": {"sites": {"Y1": {"Vzz_1e21_V_per_m2": 3.16, "asymmetry": 0.46}, "Y2": {"Vzz_1e21_V_per_m2": -3.09, "asymmetry": 0.96}, "Y3": {"Vzz_1e21_V_per_m2": -3.96, "asymmetry": 0.63}, "Sc": {"Vzz_1e21_V_per_m2": 1.41, "asymmetry": 0.19, "isotope": "45Sc", "quadrupole_coupling_size_MHz": 7.51, "highest_NQR_line_MHz": 1.6}, "Cu1": {"Vzz_1e21_V_per_m2": -4.94, "asymmetry": 0.79, "Vzz_axis": "at 87° to its shortest bond (to Y)", "isotope": "63Cu", "quadrupole_coupling_size_MHz": 26.3, "highest_NQR_line_MHz": 14.4}, "Cu2": {"Vzz_1e21_V_per_m2": -3.69, "asymmetry": 0.1, "Vzz_axis": "along c", "isotope": "63Cu", "quadrupole_coupling_size_MHz": 19.6, "highest_NQR_line_MHz": 9.82}}}, "structure": {"cell": {"a": 3.596, "b": 9.483, "c": 8.544}, "sites": [["Y", "2a", 0, 0.0753, 0], ["Y", "2a", 0, 0.2873, 0.3351], ["Y", "2b", 0.5, 0.2246, 0.673], ["Sc", "2b", 0.5, 0.4335, 0.0054], ["Cu", "2a", 0, 0.44, 0.7206], ["Cu", "2b", 0.5, 0.0666, 0.2819]], "relaxed_in": "r²SCAN", "starting_structure": "a calculated one from the Alexandria database"}, "ground_state": {"method": "r²SCAN", "program": "dft", "energy_above_hull_meV_per_atom": 84, "magnetic_order": "antiferromagnetic"}, "notes_on_the_results": {"notes": ["By Löwdin's projections, Cu1's d orbitals hold 9.68 electrons, and dxy + dx²−y² − (dxz + dyz)/2 − dz² is 0.00, with z along the axis of Vzz; Cu2's d orbitals hold 9.68 electrons, and dxy + dx²−y² − (dxz + dyz)/2 − dz² is 0.00, with z along the axis of Vzz. These counts move charge from anions to cations, so they compare only between sites with like neighbours, and to about 0.03 electron. A positive imbalance makes Vzz more positive, but uneven p orbitals, which aren't counted, often outweigh it.", "At Y1, Y2, Y3 and Sc, a coarser mesh of k-points may change the gradient by up to a quarter, or by 0.04 × 10²¹ V/m² where it is small.", "Where the asymmetry is near 1, Vzz's sign and axis say little."]}, "run_times": {"this_property": ["r²SCAN single point with electric field gradients (24 atoms, 360 k-points, spin-polarised): 18 min on 32 vCPUs (Intel Xeon).", "r²SCAN single point with electric field gradients (24 atoms, 180 k-points, spin-polarised): 12 min on 16 vCPUs (AMD EPYC).", "r²SCAN single point (24 atoms, 160 k-points, spin-polarised): 25 min on 16 vCPUs (Intel Xeon).", "Together these used 19 vCPU-hours."]}}